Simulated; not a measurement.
{"formula": "SrCa2Se3", "space_group": "P-3m1", "property": "point defect", "of": {"defect": "Ca on Sr's site"}, "method": {"name": "r²SCAN+rVV10 supercell at one k-point, searched from several starting structures in PBEsol, corrected for its size, and set against HSE06's band edges", "program": "VASP 6.6.1, with our DFT code for the band edges and the permittivity, and pydefect 0.10.1 for the correction"}, "notes": ["Charges from +2 to −2 were calculated, in a supercell of 54 atoms whose images lie 12.8 Å apart. There, at one mean-value k-point, away from Γ, VASP relaxed 16 defect structures with PBEsol, and then, with r²SCAN+rVV10, the best at each charge that the defect held. A relaxation stops, often at its first step in the second functional, once it is predicted to gain under 4 meV more in the first or 8 meV in the second, and that gain is counted. One that runs out of steps may have up to 50 meV left. The size correction (after Kumagai and Oba) uses a static permittivity of 10.6 to 10.7 by axis.", "An electron that might trap itself beside it wasn't sought. Only the nearest neighbours are listed, so longer bonds may be left out. HSE06 often makes so wide a gap too narrow, by a few tenths of an eV or, in the widest, by over 2 eV, so levels may lie further from one edge or both than is given, and one just inside the true gap may be missed. The edges' error also passes into the formation energies of charged states, and of those with a shallow or localised carrier.", "The remaining notes are on the crystal's structure and ground state.", "The gap in r²SCAN+rVV10 is typically 20 to 30% too narrow, by our tests."], "caution": "Some of these results are doubtful; see the notes after them.", "values": {"host_band_gap_eV": 2.97, "stable_charges": [0], "transition_levels": [], "formation_energy_with_fermi_level_at_valence_band_top_eV": {"0": 0.01}, "formation_energy_with_fermi_level_in_mid_gap_eV": 0.01, "growth_for_these_energies": {"favours_the_defect": "most", "chemical_potentials_from_elements_at_0_K_eV": {"Ca": 0.0, "Sr": -0.1}, "in_equilibrium_with": ["the phases into which the crystal would decompose, in its place", "solid CaSe from the Materials Project", "solid SrSe from the Materials Project"]}}, "structure": {"cell": {"a": 4.255, "c": 10.437}, "sites": [["Sr", "1a", 0, 0, 0], ["Ca", "2d", "1/3", "2/3", 0.3388], ["Se", "1b", 0, 0, 0.5], ["Se", "2d", "1/3", "2/3", 0.8217]], "relaxed_in": "r²SCAN+rVV10", "starting_structure": "a calculated one from the Open Quantum Materials Database"}, "ground_state": {"method": "r²SCAN+rVV10", "program": "our DFT code", "energy_above_hull_meV_per_atom": 9, "magnetic_order": "none"}, "notes_on_the_results": {"notes": ["Aligned by the mean electrostatic potential, HSE06's valence-band top lies 0.30 eV below r²SCAN+rVV10's, and its conduction-band bottom 0.20 eV above r²SCAN+rVV10's, whose gap is 2.46 eV with the supercell's settings. Unless it is said below, a deep level stays put while those edges move, so its depth changes by that edge's shift.", "The defect is neutral at every Fermi level, with no level in the gap.", "At a charge of 0, it has 6 Se at 3.01 Å, where Sr had 6 Se at 3.08 Å.", "These energies put the crystal 9 meV per atom above its competing phases of other formulas, which is within the functional's error, so it is taken as level with them, which narrows the chemical potentials' range or fixes them.", "With the Fermi level at the valence-band top, the formation energy is 1.15 eV at a charge of +2. By these runs that charge is never stable, and in a larger cell the defect may not keep it."], "on_the_method": {"known_error": "This sort of defect wasn't checked systematically, but donors' levels deeper than 0.1 eV were 0.4 eV from measured ones on average, and anion vacancies' 0.6 eV; formation energies were 0.5 eV off for Schottky and Frenkel pairs, nearly all in halides, and a like calculation of neutral oxygen vacancies was 0.8 eV off."}}, "run_times": {"this_property": ["Our DFT code, r²SCAN single point, 2 runs (6 atoms): 6 s (81 k-points) and 8 s (243 k-points) on 4 vCPUs (AMD EPYC).", "Our DFT code, r²SCAN single point with band energies, 2 runs (6 atoms, 81 k-points): 7 s (bands at 11 k-points) and 13 s (bands at 58 k-points) on 4 vCPUs (AMD EPYC).", "Our DFT code, HSE06 single point with band energies (6 atoms, 81 k-points, bands at 1 k-point): 24 s on 16 vCPUs (AMD EPYC).", "Our DFT code, r²SCAN single point with band energies (6 atoms, 144 k-points, bands at 4 k-points): 8 s on 4 vCPUs (Intel Xeon).", "Our DFT code, r²SCAN DFPT Γ-point phonons, permittivity and Born charges with their ground state (6 atoms, 81 k-points, further k-points of its own for the field's response): 14 s on 16 vCPUs (AMD EPYC).", "pydefect, finite-size charge corrections, 16 runs: 1 to 3 s each on 4 vCPUs (AMD EPYC), summing to 33 s.", "Its runs, timed or not, include those on the perfect crystal, and any on an element, but not those behind its hull of competing phases."]}}